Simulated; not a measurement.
{"subject": "A step of wet etching: the Si–C bond of Si(OSiH₃)(OH)₂–CH₃, attacked in water by H₃O⁺ (hydrolysis), with 3 further water molecules", "context": "The cluster is a free molecule that stands for one site of a low-k organosilicate, with no lattice to hold it. The etchant is met in acid baths. Clusters and etchants are crossed systematically, so this needn't be a workable etch, and one step's rate isn't a film's etch rate.", "cluster_smiles": "O[Si:1](O)(O[SiH3])[CH3:2]", "etchant_smiles": "[OH3+:3]", "numbered_atoms": "1 is the centre, 2 leaves it, and 3 or an atom like it attacks. Protons on N, O, S and halogens are free to move, so the names are of the starting forms.", "total_charge": 1, "method": {"search": "A learned potential (OrbMol-v2), with a correction for the solvent that we fitted to DFT, searched at random for the complexes, intermediates and saddles, with protons passing directly or by way of the other molecules. It kept only paths on which the named etchant breaks the named bond, though a water may bind the centre too, and which leave the cluster's other bonds whole. So an attack by another of the molecules, on another bond or on a capping group may be faster. Most of that search ran on a quicker network that we taught to copy the potential, which then refined the lowest. All structures are closed shells, so no path by way of radicals, or of the solid's own electrons and holes, was searched.", "structures_and_vibrations": "B3LYP-D4 in PySCF, in a C-PCM continuum of water with SMD's radii (but at least 2 Å for metals), then converged the lowest candidates, followed each saddle downhill to both its ends by relaxations in short steps, and gave the vibrations, by differences of its forces. Its basis is def2-SVP on H to F, and def2-TZVP on heavier atoms without the main groups' f functions, with diffuse functions on N, chalcogens and halogens. Every structure, vibration and energy here is from DFT or beyond. ", "energies": "Final energies are single points by PySCF, in the def2-TZVPD basis with density fitting, in SMD's continuum of water at 25 °C, with SMD18's radii for Br and I and at least 2 Å for each metal. Elements past Kr have def2's scalar-relativistic core potentials, and there is no other relativity, no spin–orbit coupling and no counterpoise correction. The second continuum is C-PCM, with 1.2 times the van der Waals radii (1.32 Å for H, and at least 2.4 Å for metals) and no surface tensions. The values in a vacuum are on the same structures. There most ions with two or more negative charges don't bind their last electrons, which only the basis holds in. CCSD(T) is a composite estimate of its basis limit in a vacuum, with ωB97M-V's solvation energy added: Hartree–Fock in quadruple zeta, MP2's correlation extrapolated from triple and quadruple zeta (both by PySCF), and Psi4's DLPNO-CCSD(T) less its local MP2 in triple zeta, with its normal cut-offs, but for a tight one on pairs and looser ones on triples. The bases are jun-cc-pV(n+d)Z for H, B to F and Al to Cl, cc-pwCVnZ for the d block, and aug-cc-pwCVnZ less its highest diffuse shell for the heavier p block, with core potentials from Cu on. The d block's outer cores and the heavier p block's d shells are correlated, and other cores are frozen. On 14 small reactions of ours, the local approximation was 0.014 eV (0.6% of their mean size) from canonical CCSD(T) on average, and at most 0.04 eV (3%), and bound every complex a little too weakly.", "charges_and_bond_orders": "Charges, Wiberg's bond orders (both in intrinsic atomic orbitals) and frontier levels are ωB97M-V's in SMD. Atoms are numbered by their lines in that point's own structure, and angles are in degrees.", "free_energies": "A free energy adds to each method's energy the zero-point and thermal terms of a rigid rotor and harmonic oscillator, with Grimme's free-rotor entropy for soft modes, at 1 mol/L. Each state is the lowest arrangement that was found for it, with no symmetry number or entropy of conformers, so values are for one bond. Changes of conformer and of hydrogen bonds, the moves of protons away from an intermediate's centre or within the reactants' and products' complexes, and a metal's uptake of water are all taken to be fast.", "barriers_and_rates": "The barrier is the largest rise in free energy along the path, from the separate reactants, their complex, or any intermediate that is reached before that rise's top. B3LYP-D4, with estimated thermal terms, judges which minima off the path are so reached. But where such a minimum seemed deep enough to raise the barrier, and its way in lay within about 30 kJ/mol of that top, ωB97M-V at 25 °C settles it for all methods. Every method's barrier is along the path that is lowest by ωB97M-V, which needn't be its own lowest. Rates are Eyring's, with no tunnelling or recrossing. The continuum is that of pure water at 25 °C at every temperature, which is a rough stand-in for a hot or concentrated bath, and its own entropy is counted in the energy. Bringing molecules together costs a gas's entropy here, so a barrier from the separate reactants probably grows too fast with temperature, by roughly 15 kJ/mol in 100 K, and these rates give no reliable activation energy."}, "known_errors": "These calculations missed their check against measurements, in every method. On 31 measured rates of molecules in water, ωB97M-V's barriers are 13 kJ/mol (17%) off on average, which is over a hundredfold in rate. It orders 49 of 53 clearly different pairs of molecules' rates rightly, but its differences are about as far off as the measured ones are large. Against 19 etch rates of Si, Ge and their compounds, each taken as one site's barrier, it's 27 kJ/mol (30%) off, and orders only 16 of 21 clear pairs rightly, so it doesn't predict selectivities. Its 22 activation energies are 30 kJ/mol (51%) too low on average. No molecule tested an oxidation, fluoride's attack on Si, or any bond of Si or Ge but Si–O, and nothing tested HfO₂, ZrO₂, a low-k film or any III–V compound but AlN. H₃O⁺ has to stay beside the bond, and one of its own few waters attacks, so its barrier is probably higher than in a bath. Water's own path also runs in such a bath, so a barrier above water's doesn't mean that this etchant slows the step. In our own tests, three new searches in place of the one, with an earlier and less thorough way of following them up, moved 102 barriers by 4 kJ/mol (6%) on average, 13 of them by over 10, and by at most 26. Converging and vibrating the structures again in a triple-zeta basis on every atom moved 21 smaller cases' barriers by 1.2 kJ/mol (1.4%) on average, and by at most 4. The forces leave out the grid's response. Adding it, on a finer grid, moved 34 structures' free energies by 0.3 kJ/mol on average (0.4% of a typical barrier), and by at most 3.", "separate_reactants": {"about": "The zero of every level is the cluster alone at 1 mol/L, and the etchant together with its waters at 1 mol/L, each in the continuum.", "cluster": {"centre": "Si2", "centre's_charge": 1.86, "centre's_neighbours": [{"atoms": "Si2–C1", "group": "CH₃, which leaves", "length_ang": 1.839, "bond_order": 0.8, "charge": -0.94}, {"atoms": "Si2–O3", "group": "OH", "length_ang": 1.648, "bond_order": 0.75, "charge": -0.91, "hydrogen_bonds_accepted": 0, "angle_from_the_leaving_atom": 107}, {"atoms": "Si2–O4", "group": "OH", "length_ang": 1.653, "bond_order": 0.74, "charge": -0.92, "hydrogen_bonds_accepted": 0, "angle_from_the_leaving_atom": 114}, {"atoms": "Si2–O5", "group": "O(Si)", "length_ang": 1.635, "bond_order": 0.72, "charge": -1.02, "hydrogen_bonds_accepted": 0, "angle_from_the_leaving_atom": 112}], "highest_filled_eV": -10.98, "lowest_empty_eV": 0.73}, "etchant_with_its_waters": {"molecules": "H₃O⁺ + 3 H₂O", "highest_filled_eV": -12.24, "imaginary_modes_counted_as_real_per_cm": ["30i"]}}, "mechanism": "dissociative: the bond breaks before the new group binds", "lowest_path_found": [{"point": "the reactants' complex", "molecules": "Si₂CH₈O₃ + H₃O⁺ + 3 H₂O", "free_energy_at_25_C_kJ_per_mol": {"ωB97M-V": 30.2, "PBE0-D3(BJ)": 23.3, "r²SCAN-D4": 24.2, "LC-ωPBE-D3(BJ)": 30.3, "CCSD(T)": 33.4, "ωB97M-V in C-PCM": 32.4}, "energy_without_thermal_terms_by_ωB97M-V_kJ_per_mol": -40.0, "centre": "Si2", "centre's_charge": 1.84, "centre's_neighbours": [{"atoms": "Si2–C6", "group": "CH₃, which leaves", "length_ang": 1.839, "bond_order": 0.81, "charge": -0.94}, {"atoms": "Si2–O1", "group": "OH", "length_ang": 1.63, "bond_order": 0.8, "charge": -0.92, "hydrogen_bonds_accepted": 0, "angle_from_the_leaving_atom": 110}, {"atoms": "Si2–O3", "group": "OH", "length_ang": 1.661, "bond_order": 0.71, "charge": -0.88, "hydrogen_bonds_accepted": 1, "angle_from_the_leaving_atom": 113}, {"atoms": "Si2–O4", "group": "O(Si)", "length_ang": 1.654, "bond_order": 0.69, "charge": -1.01, "hydrogen_bonds_accepted": 1, "angle_from_the_leaving_atom": 111}]}, {"point": "saddle 1", "what": "Between the two ends of its descents, Si2–C6 breaks and H26 moves from O10 to C6.", "unstable_mode_per_cm": "587i", "that_mode_mostly_changes": ["O10–H26", "C6–H26"], "free_energy_at_25_C_kJ_per_mol": {"ωB97M-V": 177.5, "PBE0-D3(BJ)": 168.3, "r²SCAN-D4": 160.3, "LC-ωPBE-D3(BJ)": 179.6, "CCSD(T)": 185.1, "ωB97M-V in C-PCM": 174.2}, "energy_without_thermal_terms_by_ωB97M-V_kJ_per_mol": 118.2, "centre": "Si2", "centre's_charge": 1.93, "centre's_neighbours": [{"atoms": "Si2–C6", "group": "CH₄, which leaves", "length_ang": 1.991, "bond_order": 0.45, "charge": -0.92}, {"atoms": "Si2–O1", "group": "OH", "length_ang": 1.609, "bond_order": 0.83, "charge": -0.92, "hydrogen_bonds_accepted": 0, "angle_from_the_leaving_atom": 110}, {"atoms": "Si2–O3", "group": "OH", "length_ang": 1.607, "bond_order": 0.83, "charge": -0.92, "hydrogen_bonds_accepted": 0, "angle_from_the_leaving_atom": 109}, {"atoms": "Si2–O4", "group": "O(Si)", "length_ang": 1.603, "bond_order": 0.77, "charge": -1.01, "hydrogen_bonds_accepted": 0, "angle_from_the_leaving_atom": 101}], "other_changing_bonds": [{"atoms": "C6–H26", "length_ang": 1.252, "bond_order": 0.55}, {"atoms": "O10–H26", "length_ang": 1.49, "bond_order": 0.21}]}, {"point": "intermediate 1", "what": "an intermediate with the bond broken and nothing in its place", "molecules": "Si₂H₅O₃⁺ + CH₄ + 4 H₂O", "free_energy_at_25_C_kJ_per_mol": {"ωB97M-V": 156.1, "PBE0-D3(BJ)": 152.8, "r²SCAN-D4": 144.6, "LC-ωPBE-D3(BJ)": 164.6, "CCSD(T)": 162.7, "ωB97M-V in C-PCM": 146.4}, "energy_without_thermal_terms_by_ωB97M-V_kJ_per_mol": 105.7, "centre": "Si2", "centre's_charge": 2.0, "centre's_neighbours": [{"atoms": "Si2–C6", "group": "CH₄, which leaves", "length_ang": 2.862, "bond_order": 0.04, "charge": -0.7}, {"atoms": "Si2–O1", "group": "OH", "length_ang": 1.563, "bond_order": 0.99, "charge": -0.89, "hydrogen_bonds_accepted": 0, "angle_from_the_leaving_atom": 96}, {"atoms": "Si2–O3", "group": "OH", "length_ang": 1.564, "bond_order": 0.99, "charge": -0.89, "hydrogen_bonds_accepted": 0, "angle_from_the_leaving_atom": 92}, {"atoms": "Si2–O4", "group": "O(Si)", "length_ang": 1.566, "bond_order": 0.88, "charge": -0.98, "hydrogen_bonds_accepted": 0, "angle_from_the_leaving_atom": 91}], "imaginary_modes_counted_as_real_per_cm": ["49i"]}, {"point": "held point 1", "what": "No lower saddle was found for this part, in which Si2–O9 forms and H24 moves from O9 to O10. In its place this is the structure relaxed with Si2–O9 held apart, from which DFT falls to the bonded side when it's let go.", "force_left_on_that_bond_eV_per_ang": 0.09, "free_energy_at_25_C_kJ_per_mol": {"ωB97M-V": 155.6, "PBE0-D3(BJ)": 155.7, "r²SCAN-D4": 147.3, "LC-ωPBE-D3(BJ)": 164.0, "CCSD(T)": 160.3, "ωB97M-V in C-PCM": 147.4}, "energy_without_thermal_terms_by_ωB97M-V_kJ_per_mol": 112.5, "note": "By ωB97M-V, with the thermal terms, it lies under a neighbouring minimum, and so is no barrier from that side.", "centre": "Si2", "centre's_charge": 1.99, "centre's_neighbours": [{"atoms": "Si2–C6", "group": "CH₄, which leaves", "length_ang": 2.995, "bond_order": 0.04, "charge": -0.67}, {"atoms": "Si2–O1", "group": "OH", "length_ang": 1.567, "bond_order": 0.97, "charge": -0.89, "hydrogen_bonds_accepted": 0, "angle_from_the_leaving_atom": 91}, {"atoms": "Si2–O3", "group": "OH", "length_ang": 1.56, "bond_order": 1.0, "charge": -0.9, "hydrogen_bonds_accepted": 0, "angle_from_the_leaving_atom": 98}, {"atoms": "Si2–O4", "group": "O(Si)", "length_ang": 1.567, "bond_order": 0.88, "charge": -0.98, "hydrogen_bonds_accepted": 0, "angle_from_the_leaving_atom": 83}, {"atoms": "Si2–O9", "group": "OH₂", "length_ang": 3.367, "bond_order": 0.03, "charge": -0.82, "hydrogen_bonds_accepted": 0, "angle_from_the_leaving_atom": 158}]}, {"point": "the products' complex", "molecules": "Si₂H₆O₄ + CH₄ + H₃O⁺ + 2 H₂O", "energy_without_thermal_terms_by_ωB97M-V_kJ_per_mol": -104.6, "centre": "Si2", "centre's_charge": 1.96, "centre's_neighbours": [{"atoms": "Si2–C6", "group": "CH₄, which leaves", "length_ang": 4.337, "bond_order": 0, "charge": -0.67}, {"atoms": "Si2–O1", "group": "OH", "length_ang": 1.629, "bond_order": 0.77, "charge": -0.91, "hydrogen_bonds_accepted": 0}, {"atoms": "Si2–O3", "group": "OH", "length_ang": 1.619, "bond_order": 0.79, "charge": -0.93, "hydrogen_bonds_accepted": 0}, {"atoms": "Si2–O4", "group": "O(Si)", "length_ang": 1.614, "bond_order": 0.73, "charge": -1.02, "hydrogen_bonds_accepted": 0}, {"atoms": "Si2–O7", "group": "OH", "length_ang": 1.658, "bond_order": 0.68, "charge": -0.86, "hydrogen_bonds_accepted": 1}], "imaginary_modes_counted_as_real_per_cm": ["24i"]}], "barrier": {"range_over_the_methods_kJ_per_mol": 24.8, "that_range_as_percent_of_ωB97M-V's_barrier": 14, "by_ωB97M-V_it_runs": "from the separate reactants to saddle 1", "its_parts_by_ωB97M-V_kJ_per_mol": {"energy_in_a_vacuum": 70.7, "the_continuum": 47.5, "zero_point_energy": 2.1, "thermal_enthalpy": -4.2, "minus_T_times_entropy": 61.3}, "the_same_rise_by_the_structures'_B3LYP-D4_kJ_per_mol": 172.6}, "rates": [{"celsius": 25, "barrier_by_ωB97M-V_kJ_per_mol": 177.5, "log10_of_the_rate_per_second_with_1_mol_per_L_of_etchant": {"ωB97M-V": -18.3, "PBE0-D3(BJ)": -16.7, "r²SCAN-D4": -15.3, "LC-ωPBE-D3(BJ)": -18.7, "CCSD(T)": -19.6, "ωB97M-V in C-PCM": -17.7}, "log10_of_the_dilute_rate_constant_from_the_separate_reactants_by_ωB97M-V_L_per_mol_s": -18.3}, {"celsius": 80, "barrier_by_ωB97M-V_kJ_per_mol": 188.3, "log10_of_the_rate_per_second_with_1_mol_per_L_of_etchant": {"ωB97M-V": -15.0, "PBE0-D3(BJ)": -13.6, "r²SCAN-D4": -12.5, "LC-ωPBE-D3(BJ)": -15.3, "CCSD(T)": -16.1, "ωB97M-V in C-PCM": -14.5}}, {"celsius": 160, "barrier_by_ωB97M-V_kJ_per_mol": 204.0, "log10_of_the_rate_per_second_with_1_mol_per_L_of_etchant": {"ωB97M-V": -11.6, "PBE0-D3(BJ)": -10.5, "r²SCAN-D4": -9.6, "LC-ωPBE-D3(BJ)": -11.9, "CCSD(T)": -12.6, "ωB97M-V in C-PCM": -11.3}}], "another_path": {"mechanism": "direct: no adduct of the new group was found to lie on the path", "points": ["the reactants' complex", {"point": "saddle 2", "what": "Between the two ends of its descents, Si2–O8 forms, Si2–C6 breaks, H19 moves from O7 to C6, H24 moves from O10 to O9 and H25 moves from O9 to O7.", "unstable_mode_per_cm": "488i", "that_mode_mostly_changes": ["O7–H19", "C6–H19"], "free_energy_at_25_C_kJ_per_mol": {"ωB97M-V": 189.4, "PBE0-D3(BJ)": 181.4, "r²SCAN-D4": 174.1, "LC-ωPBE-D3(BJ)": 188.6, "CCSD(T)": 198.7, "ωB97M-V in C-PCM": 189.7}, "energy_without_thermal_terms_by_ωB97M-V_kJ_per_mol": 135.3, "centre": "Si2", "centre's_charge": 1.93, "centre's_neighbours": [{"atoms": "Si2–C6", "group": "CH₄, which leaves", "length_ang": 1.98, "bond_order": 0.46, "charge": -0.92}, {"atoms": "Si2–O1", "group": "OH", "length_ang": 1.603, "bond_order": 0.84, "charge": -0.92, "hydrogen_bonds_accepted": 0, "angle_from_the_leaving_atom": 110}, {"atoms": "Si2–O3", "group": "OH", "length_ang": 1.617, "bond_order": 0.8, "charge": -0.89, "hydrogen_bonds_accepted": 0, "angle_from_the_leaving_atom": 103}, {"atoms": "Si2–O4", "group": "O(Si)", "length_ang": 1.607, "bond_order": 0.77, "charge": -1.0, "hydrogen_bonds_accepted": 1, "angle_from_the_leaving_atom": 109}], "other_changing_bonds": [{"atoms": "C6–H19", "length_ang": 1.243, "bond_order": 0.56}, {"atoms": "O7–H19", "length_ang": 1.504, "bond_order": 0.2}]}, "the products' complex"], "barrier_at_25_C_kJ_per_mol": {"ωB97M-V": 189.4, "PBE0-D3(BJ)": 181.4, "r²SCAN-D4": 174.1, "LC-ωPBE-D3(BJ)": 188.6, "CCSD(T)": 198.7, "ωB97M-V in C-PCM": 189.7}}, "net_reaction": {"about": "That bond's reaction with the neutral reagent, between separate molecules in the continuum with no explicit water, each at 1 mol/L but for water, which is pure. Against eight measured equilibria, ωB97M-V's net reactions are 28 kJ/mol (109%) too favourable for the four in which HF replaces a borate's OH, and 6 (47%) off on average for the rest.", "smiles": "C[Si](O)(O)O[SiH3] + O >> C + O[Si](O)(O)O[SiH3]", "free_energy_at_25_C_kJ_per_mol": {"ωB97M-V": -99.1, "PBE0-D3(BJ)": -93.6, "r²SCAN-D4": -103.5, "LC-ωPBE-D3(BJ)": -94.5, "CCSD(T)": -100.4, "ωB97M-V in C-PCM": -107.3}, "energy_without_thermal_terms_by_ωB97M-V_kJ_per_mol": -87.7}, "other_saddles_or_held_points": {"about": "These are the structures' own B3LYP-D4 energies, with no thermal terms, above the reactants' complex. None is on the paths above.", "list": [{"between": ["the reactants' complex", "an adduct"], "is_a_saddle": true, "energy_kJ_per_mol": 64.7, "changing_bonds_ang": ["Si–O 2.33", "O–H 1.09", "O–H 1.38"]}, {"between": ["intermediate 1", "an intermediate with the bond broken and nothing in its place"], "is_a_saddle": true, "energy_kJ_per_mol": 147.6, "changing_bonds_ang": ["O–H 1.20", "O–H 1.22"]}, {"between": ["the products' complex", "an intermediate with the bond broken and nothing in its place"], "is_a_saddle": true, "energy_kJ_per_mol": 148.0, "changing_bonds_ang": ["O–H 1.38", "Si–O 3.35", "O–H 1.07"]}, {"between": ["the reactants' complex", "an intermediate with the bond broken and nothing in its place"], "is_a_saddle": true, "energy_kJ_per_mol": 168.9, "changing_bonds_ang": ["Si–C 1.97", "C–H 1.28", "O–H 1.43"]}]}, "starts_in_the_search": 8828, "series": ["Si–CH₃, with OH or OSiH₃ on the centre, in which what changes is the number of OSiH₃ groups on the centre", "Si(OSiH₃)(OH)₂–CH₃ with each etchant"], "structures_ang": {"the separate cluster": ["C -0.397 -0.706 -1.971", "Si 0.187 -0.639 -0.228", "O 1.637 -1.423 -0.179", "O -0.876 -1.294 0.856", "O 0.368 0.902 0.288", "Si 0.000 2.008 1.450", "H -0.552 -1.749 -2.290", "H -1.351 -0.166 -2.078", "H 0.341 -0.245 -2.646", "H 2.095 -1.509 0.671", "H -1.137 -2.221 0.750", "H 0.542 1.575 2.761", "H 0.614 3.298 1.059", "H -1.471 2.168 1.558"], "the reactants' complex": ["O 1.312 0.341 1.458", "Si 1.435 0.280 -0.166", "O 1.159 -1.257 -0.732", "O 0.190 1.135 -0.840", "Si -0.363 1.560 -2.349", "C 3.063 0.957 -0.687", "O -0.246 -1.468 2.856", "O -2.255 -0.990 1.240", "O -1.906 1.536 1.040", "O -1.455 -2.061 -0.925", "H 0.745 -0.295 1.953", "H 1.782 -1.966 -0.509", "H 0.721 2.223 -3.110", "H -0.817 0.350 -3.074", "H -1.497 2.488 -2.147", "H 3.205 1.973 -0.284", "H 3.884 0.322 -0.317", "H 3.132 1.008 -1.785", "H -1.537 -1.241 1.905", "H -0.394 -1.249 3.791", "H 0.106 -2.373 2.852", "H -2.187 0.033 1.141", "H -1.973 -1.412 0.336", "H -1.146 1.568 0.422", "H -2.619 2.029 0.603", "H -0.497 -1.823 -0.948", "H -1.841 -1.667 -1.723"], "saddle 1": ["O -0.013 0.304 -1.468", "Si -1.181 -0.096 -0.437", "O -1.213 0.639 0.992", "O -2.608 0.103 -1.139", "Si -3.636 0.075 -2.433", "C -1.177 -2.068 -0.162", "O 2.527 0.314 -0.701", "O 2.812 2.228 1.247", "O 0.938 0.697 2.543", "O 1.262 -1.492 0.923", "H 0.953 0.349 -1.217", "H -0.420 0.704 1.596", "H -4.930 0.634 -1.985", "H -3.070 0.894 -3.529", "H -3.808 -1.326 -2.882", "H -0.696 -2.981 0.249", "H -1.299 -2.319 -1.227", "H -2.124 -2.047 0.399", "H 0.849 0.871 3.492", "H 3.238 0.295 -1.359", "H 2.734 1.050 -0.075", "H 3.685 2.329 1.661", "H 2.540 3.130 1.008", "H 1.625 1.318 2.199", "H 1.884 -1.040 0.305", "H -0.081 -1.690 0.309", "H 1.209 -0.875 1.691"], "intermediate 1": ["O 0.202 -1.682 0.307", "Si -0.984 -0.702 0.588", "O -0.854 0.823 0.907", "O -2.388 -1.364 0.795", "Si -4.054 -1.418 0.975", "C -1.571 -0.175 -2.163", "O 3.057 0.643 2.023", "O 1.207 2.204 0.616", "O 2.586 -1.010 -0.009", "O 2.143 1.204 -1.665", "H 1.211 -1.413 0.175", "H 0.007 1.416 0.789", "H -4.619 -1.762 -0.345", "H -4.512 -0.090 1.430", "H -4.333 -2.464 1.978", "H -1.630 -0.144 -3.262", "H -1.721 -1.226 -1.867", "H -2.358 0.467 -1.744", "H 3.205 -1.752 -0.093", "H 2.416 1.315 1.704", "H 2.707 0.340 2.875", "H 1.576 1.974 -0.286", "H 1.048 3.161 0.628", "H 2.857 -0.485 0.800", "H 2.419 0.356 -1.252", "H -0.572 0.194 -1.882", "H 2.956 1.592 -2.022"], "held point 1": ["O 0.677 -1.105 -0.242", "Si -0.488 -0.322 -0.937", "O -1.417 0.740 -0.273", "O -0.831 -0.709 -2.417", "Si -0.584 -1.485 -3.883", "C 1.450 1.547 -2.249", "O -1.460 1.541 2.071", "O 0.931 1.110 3.315", "O -1.925 -2.078 1.551", "O 0.799 -1.376 2.253", "H 0.793 -1.191 0.791", "H -1.398 1.082 0.735", "H -1.795 -2.287 -4.146", "H -0.396 -0.431 -4.898", "H 0.617 -2.338 -3.759", "H 0.854 1.710 -3.156", "H 1.906 0.547 -2.264", "H 2.251 2.297 -2.181", "H -2.494 -1.357 1.860", "H -0.590 1.448 2.536", "H -1.680 2.485 2.102", "H 1.675 1.656 3.012", "H 0.925 1.200 4.282", "H -1.061 -1.902 1.970", "H 0.929 -0.507 2.711", "H 0.814 1.695 -1.357", "H 1.495 -1.971 2.573"], "the products' complex": ["O -2.492 -2.300 -1.344", "Si -1.463 -1.254 -0.634", "O -1.316 -0.056 -1.713", "O -1.965 -0.758 0.818", "Si -2.492 0.376 1.889", "C 2.488 -0.024 -1.934", "O -0.017 -1.984 -0.281", "O 1.033 1.409 1.575", "O 0.002 2.131 -0.824", "O 1.405 -1.014 1.664", "H -2.698 -3.138 -0.905", "H -0.828 0.762 -1.440", "H -2.314 1.730 1.315", "H -1.706 0.244 3.137", "H -3.926 0.135 2.172", "H 2.319 0.128 -0.859", "H 3.565 -0.126 -2.129", "H 1.967 -0.936 -2.258", "H 1.868 1.890 1.693", "H 0.526 -2.328 -1.009", "H 2.094 0.838 -2.492", "H -0.588 2.897 -0.737", "H 0.677 1.688 0.689", "H 0.867 -1.436 0.915", "H 0.698 2.411 -1.441", "H 1.051 -1.354 2.505", "H 1.244 0.072 1.628"], "saddle 2": ["O 0.381 0.291 -1.918", "Si 0.861 1.173 -0.669", "O 1.016 2.732 -1.068", "O -0.086 1.077 0.626", "Si -0.316 0.654 2.222", "C 2.704 0.675 -0.144", "O 1.364 -1.626 0.496", "O -2.990 1.128 -0.426", "O -0.590 -2.074 -1.289", "O -2.942 -1.601 -0.127", "H -0.011 -0.623 -1.786", "H -2.116 1.418 -0.117", "H -1.086 1.750 2.847", "H -1.083 -0.607 2.273", "H 1.002 0.504 2.875", "H 3.125 0.922 -1.132", "H 3.423 -0.093 0.217", "H 2.819 1.476 0.603", "H 2.028 -0.345 0.075", "H 2.066 -2.296 0.538", "H 1.405 2.991 -1.918", "H -0.650 -2.805 -1.924", "H -3.622 1.631 0.112", "H -1.493 -1.965 -0.874", "H 0.680 -1.977 -0.134", "H -2.873 -1.796 0.821", "H -3.016 -0.616 -0.180"]}, "run_times": ["search by a learned potential (OrbMol-v2) plus a model of solvation (27 atoms): 906 s on 32 vCPUs (AMD EPYC).", "convergence of saddles, with the descents to their ends, by B3LYP-D4 in C-PCM water, in PySCF, 11 runs (27 atoms): 60 to 1,495 s each on 8 vCPUs (AMD EPYC).", "relaxation of the lowest candidates by B3LYP-D4 in C-PCM water, in PySCF, 4 runs (27 atoms): 161 to 887 s each on 8 vCPUs (AMD EPYC).", "vibrations by B3LYP-D4 in C-PCM water, in PySCF, 6 runs (27 atoms): 705 to 830 s each on 16 vCPUs (AMD EPYC, Intel Xeon).", "def2-TZVPD single points in PySCF, in four functionals in SMD water, and in ωB97M-V also in C-PCM and a vacuum, 13 runs (3 to 27 atoms): 18 to 950 s each on 4 vCPUs (AMD EPYC).", "search by a learned potential (OrbMol-v2) plus a model of solvation, 4 runs (12 to 14 atoms): 74 to 310 s each on 16 vCPUs (AMD EPYC, Intel Xeon).", "relaxation of the lowest candidates by B3LYP-D4 in C-PCM water, in PySCF, 5 runs (3 to 14 atoms): 17 to 195 s each on 4 vCPUs (AMD EPYC).", "vibrations by B3LYP-D4 in C-PCM water, in PySCF, 5 runs (3 to 14 atoms): 7 to 393 s each on 4 vCPUs (AMD EPYC, Intel Xeon).", "search by a learned potential (OrbMol-v2) plus a model of solvation, 2 runs (3 to 5 atoms): 10 to 12 s each on 4 vCPUs (AMD EPYC)."]}